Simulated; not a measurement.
{"formula": "Rb3Tl4InI8", "space_group": "R-3m", "property": "orbital make-up of the electronic states", "method": {"name": "r²SCAN+rVV10, with Löwdin's projections of the states", "program": "our DFT code", "known_error": "In our tests on 61 crystals, our DFT code and VASP agreed within 0.05 eV on a centre and 1 point on a share nine times in ten, but another choice of orbitals often changes a share by 10 to 60% of itself, and typically moves a centre by 0.1 eV, or by 0.3 for an early metal's d and 0.7 for a metal's p."}, "notes": ["Our DFT code projects the states on free atoms' orbitals, made orthogonal by Löwdin's method, and our own script averages over energy, so counts and shares are approximate.", "A shell's centre is the mean energy of the middle 80% of its filled states, over all its element's atoms, and its marks are the means around their 10% and 90% points. Its count includes its share of the bonds, so a formally empty shell has one too.", "Energies are from the valence-band top, and states are counted down to −17 eV. A shell may have gaps between its marks, so its centre is a mean and needn't be a level. Weight in a distant band can pull a mark far out, and the centre too.", "The shares of the highest filled and the lowest empty state are means over any states that are degenerate with them. Those within 0.3 eV can differ, since a flatter band nearby can outweigh that state.", "The rest of the states lies in shells that aren't named, such as most elements' outer s, or in no orbital, as between the atoms. Most metals' empty p shells aren't projected on, so their neighbours' counts and shares take in part of that weight.", "These states are calculated without spin–orbit coupling, which would split I 5p, In 5p, Rb 4p and Tl 6p.", "The remaining notes are on the crystal's structure and ground state.", "Without spin–orbit coupling, the gap in r²SCAN+rVV10 of a halide of Tl or Pb is typically about 10% too narrow.", "With spin–orbit coupling a gap in r²SCAN+rVV10 is usually too narrow, so it needn't be nearer the real one than the gap without."], "values": {"filled_shells": {"Rb 4p": {"electrons_per_atom": 6.0, "centre_eV": -10.69, "lower_mark_eV": -10.8, "upper_mark_eV": -10.6}, "Tl 6s": {"electrons_per_atom": 2.0, "centre_eV": -4.46, "lower_mark_eV": -5.2, "upper_mark_eV": -1.0}, "Tl 6p": {"electrons_per_atom": 0.9, "centre_eV": null, "lower_mark_eV": null, "upper_mark_eV": -1.8}, "In 5s": {"electrons_per_atom": 1.9, "centre_eV": -2.95, "lower_mark_eV": -4.3, "upper_mark_eV": -0.4}, "In 5p": {"electrons_per_atom": 0.9, "centre_eV": null, "lower_mark_eV": null, "upper_mark_eV": -1.6}, "I 5p": {"electrons_per_atom": 5.4, "centre_eV": -1.9, "lower_mark_eV": -3.2, "upper_mark_eV": -1.1}}, "shares_within_0.3_eV_of_the_valence_band_top_percent": {"I 5p": 57, "In 5s": 28, "Tl 6s": 10, "Tl 6p": 3, "In 5p": 1, "the rest": 1}, "shares_within_0.3_eV_of_the_conduction_band_bottom_percent": {"Tl 6p": 49, "In 5p": 33, "I 5p": 3, "the rest": 14}, "shares_of_the_highest_filled_state_percent": {"I 5p": 59, "In 5s": 28, "Tl 6s": 11, "the rest": 1}, "shares_of_the_lowest_empty_state_percent": {"Tl 6p": 46, "In 5p": 40, "I 5p": 1, "the rest": 13}}, "structure": {"cell": {"a": 10.006, "c": 24.586}, "sites": [["Rb", "9d", 0.5, 0, 0.5], ["Tl", "3a", 0, 0, 0], ["Tl", "9e", 0.5, 0, 0], ["In", "3b", 0, 0, 0.5], ["I", "6c", 0, 0, 0.2538], ["I", "18h", 0.1637, 0.8363, 0.5855]], "relaxed_in": "r²SCAN+rVV10", "starting_structure": "a calculated one from the Alexandria database"}, "ground_state": {"method": "r²SCAN+rVV10", "program": "our DFT code", "energy_above_hull_meV_per_atom": 26, "magnetic_order": "none"}, "notes_on_the_results": {"notes": ["Part of Tl 6p lies far down, among the s bands, which pull its lower mark down to −12.2 eV, and can pull its centre too, which comes out at −3.65 eV, so neither is given as a value.", "Part of In 5p lies far down, among the s bands, which pull its lower mark down to −12.2 eV, and can pull its centre too, which comes out at −3.32 eV, so neither is given as a value.", "The highest energy at which Rb 4p holds most of the states is −10.46 eV, and the next band begins 5.10 eV above that."]}, "run_times": {"this_property": ["Our DFT code, r²SCAN+rVV10 single point with density of states (16 atoms, 3×3×3 k-mesh, 7×7×7 k-mesh for the density of states): 59 s on 16 vCPUs (Intel Xeon)."]}}